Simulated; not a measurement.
{"formula": "Nb3Co5B2", "space_group": "P4/mbm", "property": "magnetocrystalline anisotropy and orbital moments", "method": {"name": "r²SCAN with spin–orbit coupling, in the projected form, by second variation, summed by tetrahedra, without the spins' canting", "program": "dft", "known_error": "On 20 ferromagnetic metals in our tests, given their measured structures and orders, it had the measured easy direction for 16 and the anisotropy constant within a factor of two for 10, but another order can reverse its sign. r²SCAN has no unique form for spins that can tilt. On 60 random magnets with small cells, in the DFT code but with smearing, older PAW data and coarser k-meshes, the spin–orbit part in its multicollinear form, which we trust less, differed from the projected form's by a median of 21%, and had the other sign for 6."}, "notes": ["These values belong to the calculated collinear order, which may well not be the real one, and another order would have others.", "The anisotropy is for 0 K, and includes the dipolar energy. We haven't tested the orbital moments against measurements.", "An element's sites are numbered as they come in the structure.", "The remaining notes are on the crystal's structure and ground state.", "r²SCAN puts the magnetic metals Cr, Fe and Co too low in energy beside many of their compounds, so one that has been made can seem unstable, most of all where that element is among its competing phases.", "r²SCAN can give a metal moments that are too large, or that the real one lacks, and can choose the wrong order."], "caution": "The crystal's structure or ground state is in some doubt; see the notes after the results.", "structure": {"cell": {"a": 8.859, "c": 2.95}, "sites": [["Nb", "2a", 0, 0, 0], ["Nb", "4g", 0.1767, 0.6767, 0], ["Co", "2c", 0, 0.5, 0.5], ["Co", "8j", 0.0673, 0.2244, 0.5], ["B", "4g", 0.3815, 0.8815, 0]], "relaxed_in": "r²SCAN", "starting_structure": "a calculated one from the Materials Cloud three-dimensional crystals database, as copied in the data set Massive Atomic Diversity"}, "values": {"anisotropy_constant_MJ_per_m3": -0.7, "anisotropy_energy_meV_per_magnetic_atom": -0.1, "easy_plane_at_right_angles_to": "c", "direction_is_clear_of_the_k_point_error": true, "field_that_turns_it_out_of_the_plane_T": 2.9, "spin_magnetisation_T": 0.61, "orbital_moments_μB": {"spins along c": {"Nb1": 0.005, "Nb2": 0.0, "Co1": 0.006, "Co2": 0.032, "B": 0.001}, "spins along a": {"Nb1": 0.003, "Nb2": -0.009, "Co1": 0.025, "Co2": 0.038, "B": -0.003}}}, "ground_state": {"method": "r²SCAN", "program": "dft", "energy_above_hull_meV_per_atom": 56, "magnetic_order": "ferromagnetic", "kind_of_order_is_decided_in_this_method": false}, "notes_on_the_results": {"notes": ["Spin–orbit coupling is added to the collinear state by second variation. In r²SCAN the spin moments within atomic spheres are Nb2 0.27, Co1 0.81, Co2 1.21, B −0.04 μB.", "The spins lie in the plane at right angles to c. Along c they cost 0.102 meV per magnetic atom more, so K = −0.70 MJ/m³, to within about 0.05 from the k-points and how they are summed.", "In meV per magnetic atom, the energy along a less that along c is made of −0.116 from spin–orbit coupling in second variation with smearing, +0.016 from removing the smearing and −0.002 from the dipolar fields between the atoms (without a sample's shape). Half the change in each element's spin–orbit energy is Nb −0.013, Co −0.099, B +0.000. That splits what two elements cause together equally between them, and would add up to the first part if second order were exact.", "Orbital moments are means over a site's atoms, projected on orthogonalised (Löwdin) atomic orbitals, in second variation, and positive where parallel to the atom's spin.", "As a magnet it has no easy axis, and so no magnetic hardness.", "The dipolar part is summed over the spin density of the run without spin–orbit coupling. It leaves out each atom's field on itself, taking an atom to be all the points that lie nearest to it. With touching spheres as the atoms, it would be −0.001 meV per magnetic atom, in place of −0.002.", "In its projected form, r²SCAN sees the spin density only along the direction that is being tested, so a tilt of the spins away from that direction has no exchange field. Symmetry lets the spins cant when they lie along some of these directions. The projected form leaves out the energy of that canting, which can exceed the whole anisotropy, and reverse its sign.", "The finest k-mesh has 1,296 points. The directions' energies are summed on it by tetrahedra, which have no smearing but converge more slowly with the k-mesh. The density, the spin and orbital moments and the elements' shares have a Gaussian smearing of 0.1 eV. The PAW data and the cutoff, of 561 eV, are the defaults of the DFT code.", "The remaining notes are on the crystal's structure and ground state.", "The magnetic order is undecided, since the lowest states are too close to rank with confidence."]}, "run_times": {"this_property": ["r²SCAN single point (20 atoms, 162 k-points, spin-polarised): 76 s on 8 vCPUs (Intel Xeon).", "NumPy and SciPy, dipolar sum over the spin density: 11 s on 8 vCPUs (Intel Xeon).", "r²SCAN single point with force-theorem magnetic anisotropy, continued from the converged state (20 atoms, 162 k-points, 1,296-point k-mesh for the non-self-consistent bands, spin-polarised): 10 min on 8 vCPUs (Intel Xeon).", "Together these used 91 vCPU-minutes."]}}